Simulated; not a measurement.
{"formula": "CsAuBr2F", "space_group": "I4/mmm", "property": "refractive index and optical absorption", "method": {"name": "r²SCAN with spin–orbit coupling, by independent particles, with the shift that would give HSE06's gap without the coupling, and without excitons, local fields or phonons", "program": "dft", "known_error": "In our tests it missed 15 measured gaps of compounds of Tl, Pb or Bi by 0.4 eV on average, mostly too low, and eight refractive indices were 4% too high."}, "notes": ["Each transition is smeared by 0.1 eV, which limits how well an onset is placed.", "The remaining notes are on the crystal's structure and ground state.", "The ground state's two gaps alone don't show whether spin–orbit coupling has inverted the bands."], "caution": "Some of these results are doubtful; see the notes after them.", "values": {"refractive_index_at_long_wavelengths": 5.63, "electronic_permittivity": 39.0, "refractive_index_at_589_nm": 1.03, "refractive_index_at_589_nm_by_polarisation": {"across c": 0.6, "along c": 1.87}, "birefringence_at_long_wavelengths": 5.73, "birefringence_at_589_nm": 1.267, "abbe_number": null, "onset_of_direct_absorption_at_1_per_μm_eV": 0.39, "onset_above_band_gap_eV": 0.01, "onset_of_direct_absorption_at_10_per_μm_eV": 0.39, "direct_absorption_at_589_nm_per_μm": 35, "efficiency_of_an_ideal_solar_cell_0.5_μm_thick_by_direct_absorption_percent": 8.4}, "structure": {"cell": {"a": 7.625, "c": 9.925}, "sites": [["Cs", "4d", 0, 0.5, 0.25], ["Au", "2a", 0, 0, 0], ["Au", "2b", 0, 0, 0.5], ["Br", "8h", 0.2319, 0.2319, 0], ["F", "4e", 0, 0, 0.2991]], "relaxed_in": "r²SCAN+rVV10", "starting_structure": "a calculated one from the Open Quantum Materials Database"}, "ground_state": {"method": "r²SCAN+rVV10", "program": "dft", "energy_above_hull_meV_per_atom": 61, "magnetic_order": "none"}, "notes_on_the_results": {"notes": ["Every transition is moved up by 0.24 eV, which without the coupling would make the least direct gap 0.45 eV, as in HSE06. The coupling narrows r²SCAN's least direct gap by 0.06 eV, to 0.15 eV, which the shift makes 0.39 eV. It narrows r²SCAN's band gap by 0.05 eV, and the same change turns the 0.43 eV in HSE06 into 0.38 eV.", "Some polarisation reaches 1 per μm at 0.39 eV, and at 2.44 eV all of them do, a spread of 2.05 eV. By axis, it is first reached at 0.39 eV across c and 2.44 eV along c.", "Up to 7 eV, the mean ε₂, smoothed by 0.1 eV, has peaks of 55 at 0.5 eV, 18 at 1.4 eV, 1.5 at 3.6 eV and 1.7 at 5.6 eV.", "Light of 589 nm lies above the direct gap, so the index there is the real part of a complex one, which we haven't tested and which can change fast with the wavelength. The mean index doesn't rise from 656 nm to 486, where it is 1.23 and 1.05, so it has no Abbe number.", "The mean indices, the absorption, its onsets and the efficiency are from n and k averaged over the three principal polarisations, whose permittivities are the eigenvalues of the complex tensor. The electronic permittivity is the mean of those eigenvalues in the static limit, and so needn't be the mean index squared. At 589 nm the three polarisations have indices of 0.60, 0.60 and 1.87, and coefficients 4πk/λ of 52, 52 and 0.38 per μm. Where the polarisations differ much, a real film or powder can be far from their mean, depending on its grains' size and orientation. For the first and second polarisations, ε₁ is negative, and a flat face would reflect 72% of the light, so the coefficient says how fast light dies away inside the crystal, and not how much of a beam is absorbed. Strong transitions at lower photon energies push at least one polarisation's ε₁ near or below zero there. Local fields and those transitions' lifetimes would move and weaken that resonance, so the values at this wavelength are only rough.", "Sunlight (AM1.5G) offers 67.2 mA/cm² above the band gap of 0.38 eV, of which a film 500 nm thick on a mirror, with no reflection at its front, absorbs 67.1. With only the radiative loss of a perfect absorber with that gap, a film's efficiency would be 8.4%. That is as uncertain as the absorption near the edge.", "Without the coupling, by the same functional and shift, absorption would reach 1 per μm at 0.45 eV, which is 0.02 eV above its band gap of 0.43 eV; the spread between polarisations would be 1.99 eV; at 589 nm the absorption would be 36 per μm and the index 1.12; a film's efficiency would be 11.2%.", "The shift exceeds the unshifted direct gap with the coupling, so the strength of the absorption near the edge is uncertain.", "The onsets share the error of HSE06's gap. In our one test on a compound with trivalent Cu, Ag or Au, the mixed-valent AgO, HSE06's gap was a few tenths of an eV narrower than the measured one. But that measurement is probably of its wider, direct gap, so the test may show no error. HSE06 often overstates other metals' gaps between d levels.", "The remaining notes are on the crystal's structure and ground state.", "In r²SCAN+rVV10, a gap as narrow as this crystal's is often half the real one, or less."]}, "run_times": {"this_property": ["r²SCAN single point, 2 runs (10 atoms): 7 s (45 k-points) and 17 s (5×5×5 k-mesh) on 4 vCPUs (Intel Xeon).", "r²SCAN single point with band energies, 5 runs (10 atoms, 72 k-points): from 11 s (bands at 72 k-points) to 22 s (bands at 57 k-points) on 4 vCPUs, summing to 85 s.", "HSE06 single point with band energies, 3 runs (10 atoms, 75 k-points): from 35 s (bands at 5 k-points) to 53 s (bands at 16 k-points) on 16 vCPUs (Intel Xeon), summing to 2.1 min.", "r²SCAN+SOC single point with band energies (10 atoms, 75 k-points, with a search for the band edges over many further k-points): 58 s on 16 vCPUs (Intel Xeon).", "r²SCAN+SOC ground state and band symmetries (10 atoms, 4×4×4 k-mesh): 54 s on 16 vCPUs (Intel Xeon).", "r²SCAN+SOC single point with independent-particle optics (10 atoms, 6×6×6 k-mesh, 18×18×18 k-mesh for the optics, 202 bands): 10 min on 16 vCPUs (Intel Xeon).", "r²SCAN single point with independent-particle optics (10 atoms, 6×6×6 k-mesh, 18×18×18 k-mesh for the optics, 101 bands): 61 s on 16 vCPUs (Intel Xeon).", "r²SCAN single point with independent-particle optics (10 atoms, 5×5×5 k-mesh, 101 bands, k·p interpolation between the k-points): 60 s on 4 vCPUs (Intel Xeon).", "Together these used 4.2 vCPU-hours."]}}